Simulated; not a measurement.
{"formula": "PdIrF6", "space_group": "R-3", "property": "a calculation that gave no result", "of": {"calculation": "the phonons' Boltzmann equation", "settings": {"functional": "r2SCAN", "temperature": 300, "grain": 100}}, "method": {"name": "the phonons' Boltzmann equation, for the crystal as relaxed in r²SCAN", "program": "dft"}, "notes": ["The remaining notes are on the crystal's structure and ground state.", "The ground state's two gaps alone don't show whether spin–orbit coupling has inverted the bands.", "The magnetic orders were compared without spin–orbit coupling, which is strong on Ir, and can change which is lowest.", "r²SCAN can choose the wrong magnetic order, or give one to a crystal that really has none."], "caution": "Some of these results are doubtful; see the notes after them.", "structure": {"cell": {"a": 5.049, "c": 14.316}, "sites": [["Pd", "3a", 0, 0, 0], ["Ir", "3b", 0, 0, 0.5], ["F", "18f", -0.0168, 0.3441, 0.9128]], "relaxed_in": "r²SCAN", "starting_structure": "a calculated one from the Open Quantum Materials Database"}, "ground_state": {"method": "r²SCAN", "program": "dft", "energy_above_hull_meV_per_atom": 0, "magnetic_order": "antiferromagnetic", "kind_of_order_is_decided_in_this_method": false}, "notes_on_the_results": {"notes": ["Those differ slightly, which adds to the error of any difference between the runs, and can by itself fail a check.", "The conductivity isn't settled, since in 2 of the first 2 pairs of displaced supercells the electrons settled with other magnetic moments than the crystal's at rest.", "The remaining notes are on the crystal's structure and ground state.", "The magnetic order is undecided, since a last start reached a state below the one that is given, and no other orders were tried there.", "Relaxed from the opposed order's symmetrised structure, with the net moment held at 3 μB in the primitive cell, the crystal reaches a state with parallel spins that lies 5.0 meV per Pd or Ir atom below the state that is given, with a gap of about 0.5 eV.", "In its magnetic order, a distortion strains the crystal by up to 0.7% and shifts atoms by up to 0.02 Å, which is averaged out in the structure that is given.", "Without a U, the gap in r²SCAN of a compound with moments on an open d shell can be several times too narrow."]}, "run_times": {"this_calculation": ["Drawing of randomly displaced supercells: 2 s on 4 vCPUs (Intel Xeon).", "r²SCAN single point, 3 runs (spin-polarised): from 4.2 min (48 atoms, 36 k-points) to 18 min (80 atoms, 3×3×3 k-mesh) on 16 vCPUs (AMD EPYC), summing to 35 min.", "r²SCAN single point (48 atoms, 36 k-points, spin-polarised): 2.0 min on 16 vCPUs (AMD EPYC).", "Together these used 10 vCPU-hours."]}}